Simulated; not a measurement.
{"formula": "Sc5Ir4Al", "space_group": "P4/mmm", "property": "Bader charges", "method": {"name": "r²SCAN, with Bader's analysis of the density", "program": "our DFT code", "known_error": "In our tests on over 100 crystals, our DFT code's and VASP's mean charges of an element differed by 0.01 e in the median, and by about 0.3 e at most, in perchlorates, where our DFT code's match a calculation with all the electrons."}, "notes": ["Sites are numbered by element in the order of the structure's list, and are given only where an element's atoms differ by 0.05 e or more.", "A Bader charge is not an oxidation state: in a salt it's usually smaller, and in an alloy it also counts how the atoms share the space.", "Our own script averages the atoms' charges, and gives any maximum of the density on a bond between two like atoms of a non-metal or metalloid to those atoms.", "Electrons between the atoms, as in an electride, count as an atom's unless the density has a maximum there.", "The values leave out spin–orbit coupling."], "caution": "The crystal's structure or ground state is in some doubt; see the notes after the results.", "structure": {"cell": {"a": 3.236, "c": 16.301}, "sites": [["Sc", "1a", 0, 0, 0], ["Sc", "2g", 0, 0, 0.1959], ["Sc", "2g", 0, 0, 0.3906], ["Ir", "2h", 0.5, 0.5, 0.0984], ["Ir", "2h", 0.5, 0.5, 0.2964], ["Al", "1d", 0.5, 0.5, 0.5]], "relaxed_in": "r²SCAN", "starting_structure": "a calculated one from the Alexandria database"}, "values": {"mean_charges_e": {"Sc": 1.59, "Ir": -1.75, "Al": -0.92}, "charges_of_unlike_sites_e": {"Sc1": 1.64, "Sc2": 1.65, "Sc3": 1.5, "Ir1": -1.67, "Ir2": -1.84}, "mean_basin_volumes_Å3": {"Sc": 9.9, "Ir": 24.6, "Al": 22.7}}, "ground_state": {"method": "r²SCAN", "program": "our DFT code", "energy_above_hull_meV_per_atom": 37, "magnetic_order": "ferromagnetic", "kind_of_order_is_decided_in_this_method": false}, "notes_on_the_results": {"notes": ["The remaining notes are on the crystal's structure and ground state.", "The magnetic order is undecided, since no order with opposed spins was tried. DFT often gives a metal weak moments that the real one lacks, so this one's may not be real."]}, "run_times": {"this_property": ["Our DFT code, r²SCAN single point with Bader charges (10 atoms, 484 k-points, spin-polarised): 80 s on 4 vCPUs (AMD EPYC)."]}}